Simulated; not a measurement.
{"material": "amorphous SiO₂/largely crystalline HfO₂ with an oxide layer of 50% In and 50% Nb", "family": "dipole layers between amorphous silica and largely crystalline hafnia", "design": {"dopant": "Nb", "codopant": "In", "share": 50}, "added_cations_1e14_per_cm2": {"In": 3.63, "Nb": 3.63}, "method": "Learned potentials made this structure. NEP89 quenched the two films, and PET-MAD relaxed them, and then, with every mass set to 25 u, melted the middle of the stack at 5000 K, held it at 3200 K for 4.5 ps, cooled it to 1400 K in 9 ps and then to 100 K, and relaxed it. r²SCAN at 500 eV (PAW, Γ point, dipole correction) then relaxed it for up to 12 steps, towards 0.12 eV/Å. Atoms tagged 0 stayed where the potentials put them, and those tagged 2 moved as one body. The undoped stacks' and crystalline oxides' values were calculated beforehand in the DFT code, with the same PAW files. A threshold shift is the vacuum step of a blank, which is the same stack with a layer of HfO₂, less this stack's.", "check_against_measurements": "This method missed its check: for six elements, differences between mean shifts were 0.32 V off, where 0.25 was allowed and predicting no change gives 0.44. That supports a large change's direction, and not its size. The other quantities are unchecked. No measured shift was compared for In. No measured shift was compared for Nb.", "limits": "There is no silicon channel, gate metal or fixed charge, and the layer was put at the interface by hand. The potentials have no explicit long-range electrostatics. PET-MAD's energies favour large dipoles more than r²SCAN's do, so it probably exaggerates differences between layers. The slab's free faces can set its gap. The melt's height is fixed by an assumed volume for each oxide, which the added thickness mostly repeats.", "note": "This is one small glass. Its step scatters from glass to glass by 0.6 to 1.2 V, depending on the layer, so only the mean of many is a prediction. A state's shares are as the DFT code divides it among the atoms, and another division would give other shares.", "zero_of_the_shifts": "The blank only adds HfO₂ to HfO₂, which should shift nothing, yet its vacuum step lies 0.26 ± 0.05 V from that of the stack with no layer, for an unknown cause. So the zero of these shifts is unsure by about that much, and those from the blank were mostly more negative than the measured ones. This layer's mean shift is negative from the blank and positive from the stack with no layer, so the calculation doesn't show which way it moves a threshold.", "threshold_shift_of_all_cells_V": {"mean": -0.036, "standard_error": 0.068, "cells": 126, "mean_from_the_stack_with_no_layer": 0.229}, "r2SCAN": {"vacuum_step_hafnia_less_silica_eV": -1.618, "slab_gap_eV": 3.013, "highest_filled_state_shares": {"Si": 0.0, "O": 0.95, "Hf": 0.05, "In": 0.0, "Nb": 0.0}, "lowest_empty_state_shares": {"Si": 0.06, "O": 0.5, "Hf": 0.0, "In": 0.4, "Nb": 0.04}, "threshold_shift_V": -0.075, "largest_force_left_eV_per_angstrom": 0.054, "dopants": {"In": {"effective_coordination_number": 4.39, "oxygen_bond_angstrom": 2.099, "share_of_its_oxygens_on_Si": 0.4, "share_of_its_oxygens_on_Hf": 0.27}, "Nb": {"effective_coordination_number": 4.07, "oxygen_bond_angstrom": 1.885, "share_of_its_oxygens_on_Si": 0.19, "share_of_its_oxygens_on_Hf": 0.44}}, "Si_O_Si_bridges": 43, "oxygens_on_one_Si": 10, "O_O_bonds": 0}, "structure_from_the_learned_potentials": {"cell_angstrom": [10.5, 10.5, 30.0], "elements": "Si O O O O O Si O O O O O Si Si O Si O O O Si O O O Si O Si Si Si O O Si Si O Si Si Si O O O Si Si O Si O O Si O O O O O Si O Si O O O O Si O Si O Si O O O O O O O O O O O O O O O Hf Hf O O O O O Hf Hf Hf Hf O O O O O O O Hf O Hf Hf O Hf O Hf Hf O O O O O Hf O O O O O O Hf O O O Hf O O Hf Hf O Hf O O Hf O Hf Hf O Hf O O O O O O Hf Hf O O O O O O O In O Nb O In Nb O O Nb In O O O O O Nb In", "tags": "110111110011111110000100100001110110001000001000001010101010001011100111111222121221212111212211212222212221112112122112121111122212212211122211111111111111111111111111", "positions_angstrom": [[8.765, 2.272, 11.562], [1.733, 7.31, 13.036], [5.498, 1.942, 8.067], [5.517, 7.649, 12.326], [7.378, 1.456, 11.351], [3.769, 7.965, 10.34], [2.649, 6.915, 9.712], [9.604, 0.352, 15.158], [8.62, 5.064, 6.967], [3.021, 6.167, 8.273], [2.79, 2.652, 12.212], [7.495, 5.672, 16.924], [5.238, 8.475, 10.947], [6.353, 0.608, 12.327], [4.016, 5.699, 12.992], [6.801, 4.973, 15.614], [6.544, 5.383, 11.765], [2.45, 4.68, 6.064], [6.457, 4.384, 8.296], [3.416, 8.642, 6.528], [3.221, 0.674, 7.707], [8.163, 5.744, 9.582], [1.993, 8.897, 7.324], [6.089, 3.212, 7.245], [5.459, 4.154, 16.119], [8.752, 9.887, 7.589], [2.376, 6.126, 6.759], [6.188, 8.374, 8.079], [5.011, 3.895, 6.241], [3.925, 1.638, 10.162], [2.454, 5.847, 12.535], [3.696, 1.401, 11.74], [9.232, 0.253, 6.29], [8.093, 5.39, 11.173], [10.305, 0.818, 13.774], [0.744, 7.982, 7.851], [3.233, 3.182, 8.06], [9.786, 8.64, 7.762], [1.205, 7.643, 9.399], [7.53, 5.58, 8.083], [8.826, 3.444, 6.868], [0.48, 1.343, 7.907], [0.002, 1.269, 6.348], [3.533, 9.895, 5.498], [2.386, 5.844, 10.911], [3.462, 3.5, 6.46], [7.404, 2.807, 6.397], [4.726, 8.61, 7.462], [8.807, 0.345, 8.909], [3.287, 2.171, 5.554], [6.286, 5.899, 14.354], [3.953, 1.818, 8.609], [0.241, 9.829, 13.091], [2.821, 0.724, 6.101], [1.562, 4.64, 13.189], [9.991, 2.781, 5.941], [5.063, 1.576, 12.605], [9.069, 2.975, 8.41], [5.612, 6.113, 12.875], [6.768, 6.92, 7.661], [9.789, 1.638, 8.968], [0.836, 6.633, 6.921], [2.06, 3.097, 13.567], [7.237, 9.408, 7.415], [2.972, 10.476, 11.836], [9.999, 1.877, 10.542], [8.602, 3.87, 11.468], [3.229, 7.18, 5.847], [1.272, 0.677, 5.587], [9.267, 1.744, 12.993], [9.022, 6.486, 11.894], [6.225, 8.289, 9.685], [9.066, 7.185, 18.721], [8.916, 5.416, 20.736], [8.934, 1.993, 20.726], [10.034, 5.407, 24.453], [1.977, 5.413, 24.492], [7.545, 3.665, 22.684], [2.473, 1.938, 19.18], [0.829, 0.158, 24.073], [6.199, 1.903, 20.607], [10.072, 3.657, 22.496], [1.978, 8.906, 24.492], [0.975, 8.95, 20.505], [4.779, 5.419, 24.434], [10.403, 0.155, 20.417], [3.41, 8.912, 22.958], [10.374, 3.682, 20.368], [2.439, 5.442, 19.147], [3.683, 8.93, 20.798], [4.78, 1.918, 24.436], [9.128, 0.12, 18.862], [10.071, 7.159, 22.496], [4.82, 7.164, 22.476], [0.973, 1.882, 20.637], [5.618, 9.971, 11.394], [8.662, 5.415, 22.98], [1.241, 0.303, 18.612], [8.662, 1.915, 22.98], [0.83, 7.16, 24.075], [7.548, 7.167, 22.685], [6.07, 0.167, 24.068], [4.779, 8.916, 24.432], [2.52, 8.771, 19.067], [0.831, 3.658, 24.075], [2.291, 0.159, 22.674], [4.819, 3.662, 22.479], [3.9, 3.624, 18.716], [10.134, 5.574, 16.586], [0.947, 5.421, 20.645], [6.072, 3.666, 24.067], [8.149, 1.745, 17.039], [2.856, 10.37, 14.934], [7.219, 5.417, 24.497], [3.684, 1.947, 20.807], [2.294, 3.662, 22.677], [10.035, 8.915, 24.452], [7.663, 8.945, 19.124], [6.198, 5.419, 20.611], [1.981, 1.908, 24.492], [6.625, 3.663, 18.868], [6.072, 7.166, 24.064], [6.219, 8.955, 20.652], [6.57, 0.167, 18.847], [5.125, 7.194, 20.406], [7.591, 5.482, 19.093], [9.168, 7.516, 14.806], [3.411, 1.911, 22.96], [7.222, 1.918, 24.502], [7.544, 0.168, 22.686], [5.147, 3.66, 20.371], [7.219, 8.918, 24.498], [3.41, 5.414, 22.96], [5.126, 0.162, 20.379], [2.291, 7.162, 22.673], [8.662, 8.917, 22.978], [8.932, 8.88, 20.796], [0.162, 2.66, 16.479], [3.666, 5.303, 20.81], [4.818, 0.165, 22.479], [10.039, 1.909, 24.448], [10.07, 0.155, 22.493], [10.356, 7.164, 20.351], [7.666, 1.886, 19.07], [3.784, 0.182, 18.842], [1.278, 7.11, 18.842], [3.026, 1.889, 17.065], [7.965, 8.919, 16.954], [9.121, 3.806, 18.63], [8.025, 3.952, 15.204], [3.113, 8.899, 17.131], [10.056, 7.722, 13.029], [0.182, 8.799, 16.817], [9.359, 3.895, 16.65], [6.546, 7.23, 18.915], [10.272, 0.563, 17.094], [3.682, 3.726, 16.575], [5.446, 0.125, 16.2], [7.038, 0.051, 13.656], [9.393, 7.579, 16.639], [2.31, 9.349, 13.304], [1.353, 3.648, 18.915], [2.754, 5.19, 17.006], [3.049, 3.326, 14.832], [1.064, 1.852, 13.935], [3.761, 7.101, 18.975], [3.692, 0.045, 16.583], [7.447, 0.23, 15.668]]}, "structure_after_r2SCAN": {"cell_angstrom": [10.5, 10.5, 30.0], "elements": "Si O O O O O Si O O O O O Si Si O Si O O O Si O O O Si O Si Si Si O O Si Si O Si Si Si O O O Si Si O Si O O Si O O O O O Si O Si O O O O Si O Si O Si O O O O O O O O O O O O O O O Hf Hf O O O O O Hf Hf Hf Hf O O O O O O O Hf O Hf Hf O Hf O Hf Hf O O O O O Hf O O O O O O Hf O O O Hf O O Hf Hf O Hf O O Hf O Hf Hf O Hf O O O O O O Hf Hf O O O O O O O In O Nb O In Nb O O Nb In O O O O O Nb In", "tags": "110111110011111110000100100001110110001000001000001010101010001011100111111222121221212111212211212222212221112112122112121111122212212211122211111111111111111111111111", "positions_angstrom": [[8.652, 2.298, 11.516], [1.612, 7.342, 12.943], [5.498, 1.942, 8.067], [5.426, 7.702, 12.298], [7.267, 1.482, 11.286], [3.712, 7.979, 10.308], [2.615, 6.912, 9.693], [9.485, 0.366, 15.064], [8.62, 5.064, 6.967], [3.021, 6.167, 8.273], [2.703, 2.693, 12.141], [7.317, 5.718, 16.829], [5.169, 8.502, 10.905], [6.252, 0.626, 12.263], [3.9, 5.745, 12.952], [6.642, 5.017, 15.522], [6.412, 5.419, 11.694], [2.45, 4.68, 6.064], [6.457, 4.384, 8.296], [3.416, 8.642, 6.528], [3.221, 0.674, 7.707], [8.145, 5.771, 9.576], [1.993, 8.897, 7.324], [6.089, 3.212, 7.245], [5.301, 4.201, 16.012], [8.752, 9.887, 7.589], [2.376, 6.126, 6.759], [6.188, 8.374, 8.079], [5.011, 3.895, 6.241], [3.946, 1.675, 10.158], [2.341, 5.875, 12.484], [3.612, 1.43, 11.71], [9.232, 0.253, 6.29], [7.982, 5.41, 11.154], [10.18, 0.857, 13.688], [0.744, 7.982, 7.851], [3.233, 3.182, 8.06], [9.786, 8.64, 7.762], [1.176, 7.647, 9.396], [7.53, 5.58, 8.083], [8.826, 3.444, 6.868], [0.48, 1.343, 7.907], [0.002, 1.269, 6.348], [3.533, 9.895, 5.498], [2.33, 5.829, 10.864], [3.462, 3.5, 6.46], [7.404, 2.807, 6.397], [4.726, 8.61, 7.462], [8.807, 0.345, 8.909], [3.287, 2.171, 5.554], [6.164, 5.973, 14.286], [3.953, 1.818, 8.609], [0.126, 9.888, 12.974], [2.821, 0.724, 6.101], [1.424, 4.672, 13.103], [9.991, 2.781, 5.941], [4.961, 1.568, 12.611], [9.069, 2.975, 8.41], [5.492, 6.158, 12.812], [6.768, 6.92, 7.661], [9.789, 1.638, 8.968], [0.836, 6.633, 6.921], [1.929, 3.134, 13.468], [7.237, 9.408, 7.415], [2.849, 10.523, 11.73], [9.931, 1.894, 10.55], [8.476, 3.889, 11.436], [3.229, 7.18, 5.847], [1.272, 0.677, 5.587], [9.108, 1.79, 12.967], [8.875, 6.495, 11.924], [6.198, 8.286, 9.684], [8.872, 7.265, 18.613], [8.725, 5.504, 20.615], [8.741, 2.078, 20.598], [9.832, 5.498, 24.318], [1.774, 5.504, 24.357], [7.342, 3.756, 22.549], [2.283, 2.026, 19.058], [0.626, 0.248, 23.938], [6.01, 1.991, 20.481], [9.869, 3.748, 22.36], [1.776, 8.997, 24.357], [0.78, 9.042, 20.366], [4.576, 5.51, 24.299], [10.211, 0.245, 20.296], [3.207, 9.003, 22.822], [10.19, 3.77, 20.244], [2.241, 5.535, 19.007], [3.483, 9.019, 20.652], [4.578, 2.009, 24.3], [8.938, 0.205, 18.742], [9.868, 7.25, 22.361], [4.617, 7.255, 22.34], [0.786, 1.972, 20.519], [5.509, 10.012, 11.315], [8.46, 5.506, 22.845], [1.059, 0.401, 18.502], [8.459, 2.006, 22.844], [0.627, 7.25, 23.939], [7.345, 7.258, 22.549], [5.867, 0.258, 23.932], [4.576, 9.007, 24.296], [2.319, 8.853, 18.917], [0.628, 3.749, 23.939], [2.088, 0.25, 22.539], [4.616, 3.753, 22.344], [3.719, 3.691, 18.584], [9.942, 5.666, 16.508], [0.756, 5.511, 20.512], [5.869, 3.757, 23.932], [7.989, 1.823, 16.918], [2.772, 10.451, 14.772], [7.016, 5.508, 24.362], [3.492, 2.04, 20.68], [2.091, 3.753, 22.542], [9.832, 9.006, 24.316], [7.464, 9.028, 19.004], [6.002, 5.51, 20.486], [1.778, 1.999, 24.357], [6.432, 3.751, 18.75], [5.869, 7.257, 23.929], [6.02, 9.041, 20.523], [6.381, 0.254, 18.727], [4.922, 7.281, 20.267], [7.398, 5.569, 18.98], [9.082, 7.626, 14.72], [3.208, 2.002, 22.825], [7.019, 2.009, 24.367], [7.341, 0.259, 22.55], [4.956, 3.748, 20.242], [7.016, 9.009, 24.363], [3.207, 5.505, 22.824], [4.932, 0.252, 20.245], [2.088, 7.253, 22.537], [8.459, 9.008, 22.843], [8.737, 8.97, 20.67], [-0.009, 2.744, 16.354], [3.47, 5.391, 20.666], [4.615, 0.256, 22.343], [9.836, 2.0, 24.313], [9.867, 0.246, 22.358], [10.166, 7.254, 20.228], [7.472, 1.977, 18.947], [3.602, 0.282, 18.707], [1.081, 7.193, 18.712], [2.835, 1.967, 16.933], [7.781, 8.976, 16.845], [8.936, 3.878, 18.519], [7.865, 4.01, 15.097], [2.917, 9.011, 16.992], [9.931, 7.811, 12.926], [0.013, 8.912, 16.786], [9.192, 3.975, 16.541], [6.349, 7.314, 18.789], [10.101, 0.663, 16.994], [3.516, 3.801, 16.465], [5.301, 0.24, 16.112], [6.952, 0.015, 13.561], [9.25, 7.676, 16.549], [2.202, 9.378, 13.186], [1.164, 3.735, 18.792], [2.582, 5.264, 16.871], [2.91, 3.38, 14.728], [0.937, 1.892, 13.83], [3.568, 7.189, 18.824], [3.537, 0.151, 16.45], [7.301, 0.268, 15.572]]}, "run_times": ["melt and quench of 2 cells with the learned potential PET-MAD, 64 runs (168 atoms): 4,223 to 6,777 s each on 4 vCPUs (AMD EPYC).", "r²SCAN relaxation, 127 runs (168 atoms): 143 to 1,041 s each on 16 vCPUs (AMD EPYC, Intel Xeon).", "HSE06 single point, 4 runs (168 atoms): 606 to 761 s each on 16 vCPUs (AMD EPYC, Intel Xeon)."]}